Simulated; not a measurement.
{"formula": "Fr2NaRh3F12", "space_group": "R-3m", "property": "band gap", "method": {"name": "HSE06, without phonons or spin–orbit coupling, but for the values that name the coupling", "program": "dft", "known_error": "In our tests on 13 compounds of Ru, Rh or Os without moments, to which it gave under 2.3 eV, HSE06's gap was always wider than the measured one, by 0.35 eV on average."}, "notes": ["If this gap lies between the filled and the empty d levels of Rh, excitations within that shell can absorb light far below it.", "The change that spin–orbit coupling makes to the gap is from HSE06 made self-consistent with it.", "The remaining notes are on the crystal's structure and ground state.", "Nearly all the compounds of Fr from which the hull is built are copies of like elements' compounds, so a missing competing phase is likelier than usual."], "structure": {"cell": {"a": 7.369, "c": 19.191}, "sites": [["Fr", "6c", 0, 0, 0.373], ["Na", "3a", 0, 0, 0], ["Rh", "9d", 0.5, 0, 0.5], ["F", "18h", 0.1362, 0.8638, 0.1829], ["F", "18h", 0.1464, 0.8536, 0.9347]], "relaxed_in": "r²SCAN", "starting_structure": "a guess, made by putting other elements into another crystal's structure, with its cell estimated from like compounds, by learned potentials and a fit to DFT's volumes"}, "values": {"band_gap_eV": 3.33, "gap_type": "direct", "valence_top_at": "Γ", "conduction_bottom_at": "Γ", "least_direct_gap_eV": 3.33, "band_gap_with_spin_orbit_eV": 3.17, "least_direct_gap_with_spin_orbit_eV": 3.17}, "ground_state": {"method": "r²SCAN", "program": "dft", "energy_above_hull_meV_per_atom": 0, "band_gap_eV": 1.52, "band_gap_with_spin_orbit_eV": 1.39, "magnetic_order": "none"}, "run_times": {"this_property": ["HSE06 single point with band energies (18 atoms, 3×3×3 k-mesh, bands at 4 k-points): 30 s on 32 vCPUs (Intel Xeon).", "HSE06 single point with band energies (18 atoms, 16 k-points, bands at 1 k-point): 43 s on 16 vCPUs (Intel Xeon).", "HSE06+SOC single point with band energies (18 atoms, 16 k-points, bands at 1 k-point): 4.8 min on 32 vCPUs (Intel Xeon).", "Together these used 3.0 vCPU-hours."]}}